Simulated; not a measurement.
{"material": "amorphous Ta₉₂Zr₈ oxide", "family": "amorphous high-κ oxides", "design": {"base": "Ta", "second": "Zr", "second_percent": 8, "third": null, "third_percent": 0, "fourth": null, "fourth_percent": 0, "nitrogen": 0}, "nominal_atomic_percent": {"O": 71.1, "Ta": 26.59, "Zr": 2.31}, "method": "One cell of this glass, which learned potentials quenched from the melt and DFT then relaxed. One cell's values scatter about the glass's. Springs kept the hot anions from pairing. So fast a quench leaves more disorder than a real glass has, and the composition may really crystallise or unmix. VASP then calculated the cells in r²SCAN+rVV10 at one k-point, without spin. A cell counts as relaxed if no force is over 0.15 eV/Å. A learned potential proposes how the ions follow a strain or a field, and directions in which it slides are pinned. That can leave one cell's modulus a fifth too high. The moduli are Voigt's averages, an upper bound. Neighbours are counted within 1.32 times the cation's usual distance to its three nearest anions, and their means are over the cations. The mean bond length averages each kind of bond's median. The formation energy is from the elements' crystals and molecules, whose runs had their own cutoff and k-meshes, with no correction. The electrons' responses are plain r²SCAN's. The spectrum is of independent electrons on a finer mesh, with the empty bands raised by HSE06's shift. Tauc's line is fitted where α is 30,000 to 200,000 per cm, and no gap is given where it ends well below the cells' lowest transitions. The index is at 633 nm, from ε∞ in a finite field, with that spectrum's dispersion.", "check_against_measurements": {"summary": "Against measurements on dense films and bulk glasses of oxides and oxynitrides, this method's mean error, and its root-mean-square error in a change, were: density 1% low and 5% (45 cases); Young's modulus 18% low and 21% (29 cases); index 1% high and 3% (34 cases); dielectric constant κ 3% low and 37% (76 cases); Tauc gap 13% low and 23% (31 cases, and 1 with no value). Over amorphous materials of all sorts, they were 1% high and 2% for 50 bond lengths, and 1% high and 13% for 53 coordination numbers. No formation energy or thermal conductivity was compared.", "properties": {"density": {"bar": "met", "least_change_taken_as_resolved": "12%"}, "Young's modulus": {"bar": "missed, with an error in a change of 21% (23% among films), against a bar of 11% and 64% for predicting no change", "least_change_taken_as_resolved": "26%"}, "refractive index": {"bar": "missed, with an error in a change of 4.1% among films, against a bar of 3.5% and 19% for predicting no change", "least_change_taken_as_resolved": "7%"}, "dielectric constant κ": {"bar": "missed, with an error in a change of 37% (45% among films), against a bar of 15% and 90% for predicting no change", "least_change_taken_as_resolved": "57%"}, "Tauc gap": {"bar": "missed, with an error in a change of 23%, against a bar of 9% and 39% for predicting no change", "least_change_taken_as_resolved": "26%"}, "mean bond length": {"bar": "missed, with an error in a change of 2.7% among films, against a bar of 2% and 22% for predicting no change", "least_change_taken_as_resolved": "4%"}, "mean coordination number": {"bar": "missed, with an error in a change of 13% (15% among films), against a bar of 10% and 69% for predicting no change", "least_change_taken_as_resolved": "17%"}}}, "atoms_in_the_cell": {"O": 71, "Ta": 26, "Zr": 3}, "density_g_per_cm3": 7.398, "youngs_modulus_gpa": 93.901, "mean_coordination": 5.759, "mean_bond_length_angstrom": 1.976, "formation_energy_ev_per_atom": -3.081, "static_dielectric_constant": 20.827, "refractive_index": 2.13, "tauc_gap_ev": 4.635, "bulk_modulus_gpa": 68.708, "shear_modulus_gpa": 36.905, "electronic_dielectric_constant": 4.351, "hse06_gap_between_levels_at_gamma_ev": 4.711, "failures": [], "structure_from_the_learned_potential": {"cubic_cell_side_angstrom": 11.173, "positions_angstrom": {"O": [[3.433, 6.885, 8.639], [1.824, 6.747, 10.922], [2.054, 9.427, 7.545], [3.696, 4.17, 0.265], [10.032, 5.963, 6.81], [6.05, 0.068, 10.312], [8.153, 7.612, 7.475], [2.07, 2.254, 1.504], [9.466, 8.134, 9.548], [3.544, 0.246, 0.183], [11.003, 1.659, 2.73], [8.683, 5.494, 0.824], [8.185, 2.644, 9.436], [5.26, 6.19, 10.409], [4.593, 10.814, 2.959], [10.699, 9.597, 2.212], [6.494, 8.997, 4.254], [8.442, 10.799, 3.637], [4.839, 6.623, 5.265], [2.736, 3.214, 4.026], [4.967, 4.668, 8.301], [1.562, 2.871, 6.583], [9.085, 7.636, 3.732], [1.854, 3.947, 8.926], [3.672, 9.096, 9.828], [9.712, 2.973, 0.456], [10.492, 2.681, 7.993], [10.942, 10.76, 4.727], [6.663, 3.921, 11.102], [10.215, 9.262, 7.343], [8.699, 10.273, 10.326], [6.823, 10.847, 1.665], [4.641, 4.943, 2.846], [8.011, 5.472, 9.205], [4.127, 4.13, 5.911], [0.597, 5.044, 4.779], [3.843, 0.968, 5.69], [2.118, 10.042, 5.139], [0.526, 0.457, 7.271], [8.475, 2.271, 3.259], [8.37, 8.653, 1.038], [10.265, 4.9, 9.623], [0.601, 9.371, 10.377], [0.462, 6.781, 8.748], [1.904, 10.828, 2.588], [5.557, 7.347, 7.625], [0.682, 4.652, 0.489], [2.1, 5.289, 2.521], [1.617, 7.921, 2.505], [9.069, 4.708, 4.584], [0.745, 1.966, 10.199], [4.807, 2.385, 9.626], [9.48, 1.83, 5.551], [7.005, 6.484, 2.559], [10.593, 0.221, 0.508], [7.335, 9.703, 6.719], [4.405, 2.224, 2.585], [6.288, 1.156, 4.553], [8.678, 0.206, 7.993], [7.277, 6.564, 5.256], [5.618, 8.565, 0.255], [2.662, 0.982, 8.655], [4.698, 10.82, 7.999], [7.563, 2.996, 6.706], [6.367, 3.929, 4.416], [10.558, 7.525, 0.754], [0.288, 8.25, 4.985], [2.408, 5.845, 6.57], [10.555, 6.018, 2.663], [6.778, 8.907, 9.309], [4.718, 9.179, 5.935]], "Ta": [[5.103, 4.262, 10.177], [8.776, 2.038, 7.817], [3.57, 10.433, 6.475], [6.941, 9.858, 0.071], [0.039, 1.932, 0.793], [4.221, 5.892, 7.071], [3.34, 0.64, 1.969], [1.158, 2.077, 8.337], [9.751, 0.912, 3.899], [3.212, 3.861, 2.098], [8.532, 4.217, 10.645], [6.002, 5.768, 3.947], [0.96, 5.245, 9.879], [10.214, 9.46, 0.219], [6.5, 10.724, 3.54], [8.467, 9.448, 8.317], [0.902, 9.385, 3.451], [0.871, 6.391, 1.543], [5.104, 7.871, 9.606], [0.466, 10.001, 6.416], [4.35, 0.598, 9.609], [2.064, 4.248, 5.517], [8.143, 3.21, 4.842], [8.847, 7.043, 2.002], [9.459, 6.502, 8.487], [6.534, 8.13, 6.058]], "Zr": [[4.676, 2.476, 4.713], [1.885, 8.257, 9.292], [10.294, 6.424, 4.881]]}}, "structure_relaxed_by_dft": {"cubic_cell_side_angstrom": 11.113, "positions_angstrom": {"O": [[3.384, 6.786, 8.681], [1.813, 6.743, 10.899], [1.962, 9.3, 7.494], [3.618, 4.248, 0.238], [9.945, 5.903, 6.791], [6.035, 0.133, 10.327], [8.074, 7.575, 7.5], [2.088, 2.247, 1.451], [9.435, 8.12, 9.573], [3.498, 0.16, 0.158], [11.018, 1.667, 2.68], [8.605, 5.375, 0.891], [8.178, 2.654, 9.293], [5.3, 6.13, 10.382], [4.608, 10.887, 2.984], [10.652, 9.544, 2.209], [6.333, 8.993, 4.291], [8.413, 10.714, 3.724], [4.725, 6.64, 5.258], [2.689, 3.16, 3.971], [4.947, 4.61, 8.238], [1.65, 2.76, 6.531], [8.995, 7.601, 3.717], [1.848, 3.844, 8.885], [3.713, 9.172, 9.576], [9.741, 2.933, 0.349], [10.53, 2.674, 7.963], [10.921, 10.706, 4.679], [6.61, 3.79, 11.014], [10.129, 9.132, 7.327], [8.634, 10.259, 10.259], [6.836, 10.773, 1.719], [4.56, 4.982, 2.806], [7.981, 5.464, 9.203], [4.087, 4.131, 5.845], [0.453, 4.879, 4.808], [3.839, 0.958, 5.597], [2.125, 10.001, 5.144], [0.437, 0.4, 7.236], [8.473, 2.233, 3.142], [8.309, 8.588, 0.999], [10.244, 4.9, 9.623], [0.625, 9.346, 10.349], [0.48, 6.757, 8.701], [1.917, 10.792, 2.566], [5.509, 7.251, 7.647], [0.786, 4.59, 0.514], [2.046, 5.289, 2.664], [1.661, 7.896, 2.477], [8.907, 4.702, 4.491], [0.949, 1.736, 10.129], [4.583, 2.354, 9.612], [9.461, 1.849, 5.482], [6.911, 6.526, 2.524], [10.495, 0.214, 0.505], [7.297, 9.687, 6.697], [4.402, 2.307, 2.494], [6.357, 1.3, 4.528], [8.676, 0.223, 7.916], [7.171, 6.57, 5.254], [5.492, 8.568, 0.284], [2.715, 0.686, 8.286], [4.974, 10.959, 7.869], [7.538, 3.006, 6.616], [6.285, 3.972, 4.342], [10.497, 7.465, 0.779], [0.272, 8.187, 4.956], [2.323, 5.782, 6.554], [10.492, 5.975, 2.67], [6.732, 8.864, 9.3], [4.623, 9.149, 6.13]], "Ta": [[5.05, 4.216, 10.11], [8.797, 2.044, 7.678], [3.509, 10.506, 6.612], [6.89, 9.803, 0.111], [0.104, 1.892, 0.753], [4.152, 5.846, 7.033], [3.336, 0.674, 1.914], [1.192, 1.95, 8.255], [9.741, 0.914, 3.841], [3.151, 3.892, 2.066], [8.481, 4.16, 10.574], [5.911, 5.82, 3.916], [1.008, 5.201, 9.82], [10.146, 9.397, 0.208], [6.484, 10.717, 3.589], [8.423, 9.43, 8.302], [0.947, 9.356, 3.44], [0.887, 6.36, 1.566], [5.085, 7.81, 9.586], [0.438, 9.862, 6.361], [4.367, 0.522, 9.518], [2.008, 4.193, 5.467], [8.021, 3.161, 4.725], [8.789, 6.974, 1.988], [9.424, 6.501, 8.468], [6.429, 8.131, 6.097]], "Zr": [[4.639, 2.49, 4.64], [1.885, 8.227, 9.262], [10.176, 6.364, 4.86]]}}, "run_times": ["melt and quench on the learned potential PET-MAD-S 1.6 (with VASP's single points, to correct its pressure), 6 runs (97 to 100 atoms): 4,914 to 7,905 s each on 4 vCPUs (AMD EPYC, Intel Xeon).", "r²SCAN+rVV10 relaxation in VASP, 6 runs (97 to 100 atoms): 550 to 2,264 s each on 16 vCPUs (AMD EPYC, Intel Xeon).", "r²SCAN response to a field in VASP, 4 runs (97 to 100 atoms): 1,869 to 3,613 s each on 16 vCPUs (AMD EPYC).", "r²SCAN+rVV10 force constants in VASP, 4 runs (97 to 100 atoms): 549 to 1,031 s each on 16 vCPUs (AMD EPYC).", "r²SCAN+rVV10 elastic constants in VASP, 5 runs (97 to 100 atoms): 1,117 to 1,429 s each on 16 vCPUs (AMD EPYC).", "HSE06 levels in VASP, 4 runs (97 to 100 atoms): 266 to 379 s each on 16 vCPUs (AMD EPYC, Intel Xeon).", "r²SCAN optical spectrum in VASP, 4 runs (97 to 100 atoms): 595 to 1,040 s each on 16 vCPUs (AMD EPYC, Intel Xeon).", "r²SCAN response to a field in VASP (again, by damped steps, as the Born charges had missed their sum rule) (97 atoms): 4,244 s on 16 vCPUs (AMD EPYC).", "r²SCAN+rVV10 elastic constants in VASP, with no result: 878 s on 16 vCPUs (AMD EPYC)."]}